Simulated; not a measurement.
{"formula": "K3Au2", "space_group": "Immm", "property": "optical response and colour of a metal", "method": {"name": "r²SCAN", "program": "dft", "known_error": "In our tests on 21 metals, its reflectance near 633 nm missed the measured one by 4 percentage points in the median, but by 19 to 28 in copper, TiN and AuAl₂, and in an earlier test by 38 in VN."}, "notes": ["The spectrum is that of independent particles, without local fields or spin–orbit coupling. The free electrons' damping isn't calculated, but taken as 0.1 eV. The transitions between bands are smeared by 0.1 eV, and their lifetimes, which would smooth peaks and dips, are left out.", "r²SCAN puts the filled d bands of Au too high, so any transitions from them begin too low, in a true metal by some tenths of an eV.", "The lowest plasmon is taken as the first energy at which ε₁ rises through zero with an ε₂ under 2, or under 5 if that zero is sharp. The strongest peak of energy loss can lie far higher."], "caution": "The crystal's structure or ground state is in some doubt; see the notes after the results.", "structure": {"cell": {"a": 5.041, "b": 7.381, "c": 9.307}, "sites": [["K", "2a", 0, 0, 0], ["K", "4j", 0.5, 0, 0.2946], ["Au", "4h", 0, 0.1904, 0.5]], "relaxed_in": "r²SCAN", "starting_structure": "a calculated one from the Open Quantum Materials Database"}, "values": {"unscreened_plasma_energy_of_free_electrons_eV": 2.74, "least_unscreened_plasma_energy_over_polarisations_eV": 2.36, "polarisation_of_plasmon_and_onset": "along b", "lowest_plasmon_eV": 6.53, "interband_onset_eV": null, "reflectance_percent": {"450 nm": 25, "550 nm": 17, "633 nm": 27, "650 nm": 30}, "permittivity_at_633_nm": {"ε1": 2.5, "ε2": 4.9}, "dip_in_reflectance": {"wavelength_nm": 560, "reflectance_percent": 17}, "interband_ε2": {"0.5 eV": 6.7, "0.75 eV": 8.2, "1 eV": 6.9, "1.25 eV": 5.1, "1.5 eV": 4.0, "2 eV": 4.8, "3 eV": 5.8, "5 eV": 3.4}, "colour_CIELAB": {"L*": 50, "a*": 14, "b*": -9, "C*": 17}, "sunlight_absorbed_by_an_opaque_piece_percent": 66, "daylight_through_a_10_nm_film_percent": 75, "width_of_hyperbolic_range_eV": 0.0, "absorption_of_a_small_sphere_in_water_um2_per_um3": {"400 to 700 nm": 16, "700 to 1350 nm": 18}, "mean_interband_ε2_from_800_to_2500_nm": 6.2}, "ground_state": {"method": "r²SCAN", "program": "dft", "energy_above_hull_meV_per_atom": 6, "magnetic_order": "none"}, "notes_on_the_results": {"notes": ["A reflectance is a flat surface's at normal incidence, and the colour is that of its mirror reflection in daylight. They and ε are means over polarisations. The film is free-standing, and the sunlight is AM1.5G. The sphere is far smaller than the wavelength, and a value for a range is a mean over photon energy. The dip is the lowest clear local minimum from 390 to 750 nm, and its place is only rough.", "The crystal is so anisotropic that the film is calculated from the whole tensor of ε, and not from its mean. The film's value is the daylight that passes through flat grains which are much wider than the wavelength, averaged over all their orientations, for unpolarised light that falls face on. A single crystal 10 nm thick would pass 61 to 87%, depending on its orientation. A film whose grains are far smaller than its thickness would pass 71%, by Bruggeman's effective medium. We haven't tested either model of the grains against a measured film, and grains of a size between them can give a value outside both.", "The free electrons' plasma energy is 2.74 eV (2.4 along a, 3.1 along b and 2.7 along c). The plasmon is given for light polarised along b, where the crystal conducts best. That polarisation's ε₁ first rises through zero at 1.15 eV, but with an ε₂ of 2.7 that is too damped to count as a plasmon. With such a loss a zero counts only if its width is under a fifth of its energy, and this one's width is 0.27 eV, which depends on the assumed damping. The lowest zero that is sharp, or has little loss, is the plasmon at 6.53 eV. By axis, the lowest plasmons are: 2.00 eV along a, 6.53 eV (a zero at 1.15 eV is too damped) along b and 1.97 eV along c.", "Up to 8 eV, the mean ε₂ of the transitions between bands has local peaks of 8.6 at 0.8 eV, 4.8 at 2.0 eV and 6.1 at 2.9 eV. For light polarised along b, the ε₂ of the transitions between bands is already over 1 at 0.3 eV, the lowest energy that is looked at, so no onset is given. A clear window, in which it stays under 1 just above the plasmon, is looked for only where the plasmon lies under 5 eV.", "At 633 nm, by axis, ε is −0.23 + 1.8i along a, 7.9 + 11i along b and −0.08 + 1.8i along c. Depending on the polarisation, it reflects 22% along a, 38% along b and 20% along c, a contrast of 18 points.", "Between 0.5 and 5 eV, a small sphere of it in water absorbs with its most prominent peak at 1.74 eV, where its cross-section for each volume is 29 μm² per μm³ and ε is −1.4 + 3.0i for the polarisation that absorbs most. By 5 eV that cross-section has risen further, to 76. The sphere's plasmon needs ε₁ near −3.5 and a small ε₂.", "From 2.81 eV to 6.47 eV, ε₁ is negative for one polarisation and positive for another, and that is the widest of several such stretches. But to count as hyperbolic it has to be larger in size than ε₂ in both, and no such range is 0.05 eV wide. Within that stretch it comes nearest at 3.32 eV, where ε is 3.0 + 4.1i along a, −3.5 + 5.4i along b and 0.88 + 2.6i along c.", "The remaining notes are on the crystal's structure and ground state.", "The crystal lies 6 meV per atom above another structure of this formula, one from our own calculations in space group C2/c."]}, "run_times": {"this_property": ["r²SCAN single point with independent-particle optics (5 atoms, 360 k-points, 81 bands, k·p interpolation between the k-points): 2.1 min on 4 vCPUs (Intel Xeon)."]}}